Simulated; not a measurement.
{"formula": "NbNi9In2", "space_group": "P4/mmm", "property": "magnetic ordering temperature, exchange couplings and magnons", "method": {"name": "r²SCAN linear response, with a classical Monte Carlo", "program": "The DFT code and UppASD 6.0.2"}, "notes": ["The spins are turned slightly, with all the electrons free to relax, and the energy is mapped on E = −Σ J e·e over pairs of unit vectors, so a positive J favours parallel spins.", "The Curie–Weiss temperature is much rougher than an ordering temperature, and can have the wrong sign where couplings compete.", "A coupling's neighbours are the number of such pairs that an atom of its first site has, on average.", "An element's sites are numbered as they come in the structure."], "caution": "Some of these results are doubtful; see the notes after them.", "structure": {"cell": {"a": 3.677, "c": 10.996}, "sites": [["Nb", "1a", 0, 0, 0], ["Ni", "1c", 0.5, 0.5, 0], ["Ni", "2e", 0, 0.5, 0.5], ["Ni", "2h", 0.5, 0.5, 0.3318], ["Ni", "4i", 0, 0.5, 0.1595], ["In", "2g", 0, 0, 0.3322]], "relaxed_in": "r²SCAN", "starting_structure": "a calculated one, made by putting other elements into a structure from the Materials Project or the Crystallography Open Database and relaxing it with the learned potential PET-OMat"}, "values": {"curie_temperature_K": 37, "mean_field_temperature_K": 60, "curie_weiss_temperature_K": 58, "model_keeps_the_order": true, "magnon_bandwidth_meV": 276, "mean_spins_with_what_they_induce_μB": {"Ni2": 0.21, "Ni3": 0.14}, "chief_couplings": [{"pair": "Ni2–Ni2", "distance_Å": 2.6, "neighbours": 4, "J_meV": 2.72}, {"pair": "Ni2–Ni2", "distance_Å": 3.68, "neighbours": 2, "J_meV": 0.31}, {"pair": "Ni2–Ni2", "distance_Å": 3.68, "neighbours": 2, "J_meV": -0.05}, {"pair": "Ni2–Ni2", "distance_Å": 5.2, "neighbours": 4, "J_meV": 0.2}, {"pair": "Ni2–Ni2", "distance_Å": 7.35, "neighbours": 2, "J_meV": 0.2}, {"pair": "Ni2–Ni2", "distance_Å": 7.35, "neighbours": 2, "J_meV": -0.06}, {"pair": "Ni2–Ni3", "distance_Å": 2.61, "neighbours": 4, "J_meV": 1.67}, {"pair": "Ni2–Ni3", "distance_Å": 4.51, "neighbours": 8, "J_meV": -0.11}, {"pair": "Ni2–Ni3", "distance_Å": 5.82, "neighbours": 4, "J_meV": 0.19}, {"pair": "Ni2–Ni3", "distance_Å": 9.33, "neighbours": 4, "J_meV": 0.03}, {"pair": "Ni3–Ni3", "distance_Å": 3.68, "neighbours": 4, "J_meV": -0.05}, {"pair": "Ni3–Ni3", "distance_Å": 3.7, "neighbours": 1, "J_meV": -0.19}]}, "ground_state": {"method": "r²SCAN", "program": "dft", "energy_above_hull_meV_per_atom": 19, "magnetic_order": "ferromagnetic", "kind_of_order_is_decided_in_this_method": false}, "notes_on_the_results": {"notes": ["No d or f shell in it has a moment of over 0.25 μB, so the model takes the atoms with the largest moments for its spins. Such moments needn't act as rigid spins, so its temperatures may be far off.", "In this calculation it is a metal.", "All of one atom's couplings add up to: Ni2 +19.2, Ni3 +7.34 meV. The model fades them out between 12 and 24 Å, and each sum is of the faded ones, though the chief couplings are given whole.", "In the model this order is stable against every small turn, so no spiral, canting or other order lies lower.", "Moments this small change their size as they turn, which the model leaves out, so the temperatures may be wrong by a factor of two or more.", "The magnons are from linear spin-wave theory without anisotropy, and the stiffness D of ħω = Dq² is 180 meV Å², the geometric mean of three principal values that run from 140 to 290. That is an exchange stiffness A of 0.34 pJ/m. But the long waves depend too much on distant couplings for that to be given as a value. The higher magnons would be broadened by the electrons' spin flips. The model holds these small moments at a fixed size, so its magnons may be far off.", "The response is on a k-mesh of 980 points, with a smearing of 0.1 eV.", "A metal's distant couplings converge slowly. In our test on 142 metals of up to 16 atoms, by the force theorem, a k-mesh 1.5 times as fine, with the couplings faded out by 36 Å, changed the mean-field temperature by a median 1%. It changed those stiffnesses and magnon speeds that we would give as values by a median 3%, and one in ten by over 14%, and it reversed the order's stability against small turns in 9 of the metals.", "The remaining notes are on the crystal's structure and ground state.", "The magnetic order is undecided, since the lowest states are too close to rank with confidence. DFT often gives a metal weak moments that the real one lacks, so this one's may not be real."]}, "run_times": {"this_property": ["r²SCAN single point (12 atoms, 100 k-points, spin-polarised, light settings): 11 s on 4 vCPUs (AMD EPYC).", "r²SCAN single point with exchange couplings (12 atoms, 980 k-points, spin-polarised): 14 min on 16 vCPUs (Intel Xeon).", "UppASD, classical Heisenberg Monte Carlo temperature scan with the model's ground state and spin waves (4 spins and 3,128 couplings per cell, supercells of some thousands of spins): 12 min on 2 vCPUs (AMD EPYC).", "Together these used 4.1 vCPU-hours."]}}